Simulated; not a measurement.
{"title": "Co-reactant's ligand exchange, on α-cristobalite SiO₂(101) with 4.9 single silanols per nm²: first WCl₆ binds at O–H and loses Cl as HCl; and in this step H₂O replaces the grafted group's Cl with OH, releasing HCl", "sort": "co-reactant's ligand exchange", "process": "Steps of this sort occur in a co-reactant's half-cycle of atomic layer deposition. These molecules and this surface are one of many combinations that were calculated for comparison, and need not be a working process.", "equation": "O–WCl₅* + H₂O → O–WCl₄(OH)* + HCl", "notation": "A star marks what is bound to the surface. The atoms before a grafted atom count the surface's hydrogens that its ligands have taken, and it may be bonded to more.", "surface": "α-cristobalite SiO₂(101) with 4.9 single silanols per nm², carrying the product of O–H* + WCl₆ → O–WCl₅* + HCl. Its W atom is bonded to one O of the face's own", "molecules": ["WCl₆, tungsten hexachloride", "H₂O, water", "HCl, hydrogen chloride"], "series": [{"series": "on α-cristobalite SiO₂(101) with 4.9 single silanols per nm²: first WL₆ binds at O–H and loses L as HL; and in this step H₂O replaces the grafted group's L with OH, releasing HL", "what_changes": "the ligand L", "here": "Cl"}, {"series": "on α-cristobalite SiO₂(101) with 4.9 single silanols per nm²: first a precursor of W binds at O–H and loses Cl as HCl; and in this step H₂O replaces the grafted group's Cl with OH, releasing HCl", "what_changes": "the rest of the precursor", "here": "WCl₆"}, {"series": "on α-cristobalite SiO₂(101) with 4.9 single silanols per nm²: first WCl₆ binds at O–H and loses Cl as HCl; and in this step HY replaces the grafted group's Cl with Y, releasing HCl", "what_changes": "the molecule HY", "here": "H₂O"}, {"series": "on α-cristobalite SiO₂(101) with 4.9 single silanols per nm²: first WCl₆ binds at O–H and loses Cl as HCl; and in this step H₂O replaces the grafted group's Cl with OH, releasing HCl, with or without a helper, whose own adsorption counts in energies from the gas", "what_changes": "the helping molecule", "here": "none"}], "method": {"slab": "The slab was cut from the bulk crystal, with two sheets of tetrahedra. Its lowest layers are held at the bulk's places, and their cut bonds are capped with H. Its top was annealed with the learned potential PET-MAD-S 1.6, and r²SCAN+rVV10 then chose among several forms. The cell has r²SCAN+rVV10's own lattice constants. For this record DFT relaxed all but the 40 held atoms of the slab's 117 (WSi₃₂H₁₅O₆₄Cl₅), in a periodic cell of 12.86 by 12.86 Å at 99° (1.63 nm²) that is 25 Å high. Any DFT that went into making the slab beforehand, as for its lattice constants, was done in our DFT code, another plane-wave PAW code.", "dft": "Plane-wave PAW DFT in VASP 6.6.1, with a cutoff of 500 eV, the Γ point alone, Gaussian smearing of 0.01 eV and a dipole correction. Each gas is one molecule in a box, at the same cutoff. The PAW datasets are VASP's Cl_h, H_GW, O_GW_new, Si and W_sv_GW, whose projectors are applied in real space on slabs. Structures were converged on r²SCAN+rVV10's own forces, to 0.03 eV/Å unless a doubt says otherwise, by our optimiser, in which a learned potential only chooses the next point. Each energy is then a single point from a fresh start, with its total moment held at a whole number. Where a closed shell on a slab had orbitals that polarise easily, or a narrow gap, a start with opposed moments was tried too, and a triplet if that won, if the gap was narrow or, in r²SCAN+rVV10, if one atom had filled and empty levels close together. A molecule with a small gap was tried at other total moments. Other methods began from r²SCAN+rVV10's moments, and on a slab kept an open shell's total. The lowest state is given, and that search can miss a lower one. The values in HSE06-D3(BJ), rev-vdW-DF2 and RPBE are such single points on r²SCAN+rVV10's structures, and not those methods' own minima or saddles. RPBE has no dispersion term, so can put a state that dispersion binds, as it does a large adsorbed molecule, far too high. The values on a finer k-mesh are single points on the same structures. Short launches in RPBE start each run, seed its spins, and print the charges of r²SCAN+rVV10's orbitals, which they then hold still. Their energies and forces, of which VASP can warn, aren't used.", "search": "Paths were searched with the potential PET-MAD (PET-MAD-S 1.6, learned from r²SCAN without spin), with D3(BJ) added. From 10 choices of reacting atoms it relaxed 218 poses with the bonds half made, tried to climb from 38 of them to saddles, and drove the bonds from 20 other starts, and found 40 paths, repeats included. The choices were of these sorts: at the grafted W, with the molecule's hydrogen going straight to the Cl; at the grafted W, with the molecule's proton passed on by an OH bonded to one Si. A second learned potential made 177 further searches for saddles and relaxed 200 poses of the adsorbed gas. 8 of the lowest paths were then tried in DFT. The record gives one that runs downhill from the gas if there is one, and otherwise the lowest, preferring those without side reactions. Each saddle has a negative curvature in DFT, and was followed down on both sides. A lower path, or another reaction altogether, may exist. Any barrier between the gas and the path's start wasn't searched for in DFT.", "clusters": "A value “on a cluster” is the slab's in HSE06-D3(BJ), plus the named method's less HSE06-D3(BJ)'s on H3Cl5O2W, which is cut from each structure around the reacting atoms, with H on its 1 cut bonds. A gas is its own cluster. Those runs are PySCF's, all-electron and scalar-relativistic (X2C), with density fitting and no counterpoise correction. The functionals are in x2c-TZVPPall with added diffuse functions, and the VV10 and rVV10 terms are evaluated on densities that were converged without them. Whatever the cluster leaves out, such as most of a molecule's binding by dispersion, stays the hybrid's. As a test of the cut, the change from r²SCAN+rVV10 to HSE06-D3(BJ) in the barrier differs by 0.00 eV between cluster and slab, or 0% of that value. In six other cases, ωB97M-V's values on a cluster lay a mean 0.07 eV (6%) from its values on the whole slab in our DFT code, mostly binding more, and 0.19 eV (25%) for one adsorption.", "zero_point_terms": "They are harmonic, from the vibrations of 10 atoms at and around the reacting bonds, with all the others held. Each is for r²SCAN+rVV10's own states, and needn't suit a method whose value is between others. DFT's are from central differences of 0.03 Å, which soften the turning of an X–H, so that a free H₂'s or HF's reads up to about 200i cm⁻¹. "}, "known_errors": ["This sort of step missed our check against measurements. Against 4 measured apparent activation energies, of silanes with silica's OH and of water with Al–CH₃, with zero-point terms added, r²SCAN+rVV10 was off by 0.27 eV on average (31% of their mean size), and too low in 2. On the same structures the error was 0.26 eV (30%) in HSE06-D3(BJ), 0.28 eV (33%) in rev-vdW-DF2, 0.48 eV (56%) in RPBE. Of 5 differences over 0.3 eV between those cases, r²SCAN+rVV10 had the right sign in 3, and was off by 0.45 eV (55%) on average. One reference was measured in supercritical CO₂, and one is our slope through two measured rates. No barrier of a metal precursor, or on a nitride, was checked. As a rough test of energies, one molecule's ligand exchanges in r²SCAN+rVV10 released this share of a whole cycle's measured heat, which includes the film's condensation: 72% for Al₂O₃. These checks, and any counts of repeated searches, are from calculations in our DFT code, another code. On our DFT code's structures for 81 cases, VASP's barriers and energies differed from that code's by a mean 0.016 eV in r²SCAN+rVV10 (1.4% of their mean size), by 0.009 eV or less in HSE06-D3(BJ) and RPBE (under 1%), and by 0.031 eV in rev-vdW-DF2 (3%). In the 38 quickest of 64 cases that were repeated whole, r²SCAN+rVV10's values differed by a median 0.013 eV (1%). But three of those searches ended with another path or site, and had values up to fourfold, or 1.5 eV, apart.", "In 97 random steps of this kind, searched with one potential, a second search with twice the tries found a path more than 0.1 eV lower, or one with no barrier, in 16, where barriers averaged 0.9 eV. Three slower ones hadn't ended, and neither search can find a mechanism that wasn't among its routes.", "In our DFT code, a finer k-mesh moved barriers and reaction energies by under 0.01 eV on average (under 1%), and by 0.17 eV at most.", "Energies are electronic ones, extrapolated to no smearing, with no zero-point, thermal or entropy terms and no spin–orbit coupling. They hold for this slab and coverage, and the slab's size wasn't varied for this case."], "reacting_bonds": {"site_and_mechanism": "at the grafted W, with the molecule's hydrogen going straight to the Cl", "bonds_to_form": ["H119–Cl116", "W112–O118"], "bonds_to_break": ["O118–H119"], "bonds_free_to_break_or_stay": ["W112–Cl116"]}, "outcome": "Two saddles were found on the path.", "values": [{"quantity": "barrier", "definition": "The energy of saddle 2 less that of the adsorbed complex. It's the path's largest rise from a minimum to a later saddle. The path itself starts 0.11 eV above the latter, and no barrier between those two was calculated.", "eV": {"r²SCAN+rVV10": 1.21, "HSE06-D3(BJ)": 1.3, "rev-vdW-DF2": 1.21, "RPBE": 1.34, "ωB97M-V on a cluster": 1.27, "r²SCAN+rVV10 on a finer k-mesh": 1.21}, "agreement": "The slab's 3 methods with dispersion span 0.09 eV, or 7% of r²SCAN+rVV10's value.", "zero_point_term_to_add_eV": {"r²SCAN+rVV10": -0.01}}, {"quantity": "saddle's energy from the gas", "definition": "The energy of saddle 2 less that of the reactants apart. It's negative where the saddle lies below the gas's level.", "eV": {"r²SCAN+rVV10": 0.43, "HSE06-D3(BJ)": 0.53, "rev-vdW-DF2": 0.48, "RPBE": 0.95, "ωB97M-V on a cluster": 0.5, "r²SCAN+rVV10 on a finer k-mesh": 0.43}, "agreement": "The slab's 3 methods with dispersion agree on the sign, and span 0.10 eV, or 23% of r²SCAN+rVV10's value. RPBE, without dispersion, has the same sign as r²SCAN+rVV10.", "zero_point_term_to_add_eV": {"r²SCAN+rVV10": 0.1}}, {"quantity": "reverse barrier", "definition": "The energy of saddle 2 less that of the path's end. It's the largest such rise on the way back from the path's end.", "eV": {"r²SCAN+rVV10": 0.96, "HSE06-D3(BJ)": 0.96, "rev-vdW-DF2": 0.97, "RPBE": 1.12, "ωB97M-V on a cluster": 1.0, "r²SCAN+rVV10 on a finer k-mesh": 0.96}, "agreement": "The slab's 3 methods with dispersion span 0.01 eV, or 1% of r²SCAN+rVV10's value.", "zero_point_term_to_add_eV": {"r²SCAN+rVV10": 0.1}}, {"quantity": "adsorption energy", "definition": "The energy of the adsorbed complex less that of the reactants apart. It's negative where the gas binds, before it reacts. Only places near the reacting sites were searched.", "eV": {"r²SCAN+rVV10": -0.78, "HSE06-D3(BJ)": -0.77, "rev-vdW-DF2": -0.72, "RPBE": -0.38, "ωB97M-V on a cluster": -0.77, "r²SCAN+rVV10 on a finer k-mesh": -0.78}, "agreement": "The slab's 3 methods with dispersion agree on the sign, and span 0.06 eV, or 8% of r²SCAN+rVV10's value. RPBE, without dispersion, has the same sign as r²SCAN+rVV10.", "zero_point_term_to_add_eV": {"r²SCAN+rVV10": 0.11}}, {"quantity": "reaction energy", "definition": "The energy of the products apart less that of the reactants apart. It's negative where the step releases energy. The surface after was relaxed from this path's end, and may not be in its lowest form.", "eV": {"r²SCAN+rVV10": -0.19, "HSE06-D3(BJ)": -0.11, "rev-vdW-DF2": -0.14, "RPBE": -0.1, "ωB97M-V on a cluster": -0.24, "r²SCAN+rVV10 on a finer k-mesh": -0.19}, "agreement": "The slab's 3 methods with dispersion agree on the sign, and span 0.08 eV, or 42% of r²SCAN+rVV10's value. RPBE, without dispersion, has the same sign as r²SCAN+rVV10.", "zero_point_term_to_add_eV": {"r²SCAN+rVV10": -0.06}}, {"quantity": "reaction energy to the lowest product found", "definition": "The same equation's energy, to the lowest product of a separate search over sites and conformers, which a learned potential proposed and DFT relaxed. No path to that product was calculated. This case's series take this value. Its route or site, before it relaxed: at the grafted W, with the molecule's proton passed on by an OH bonded to one Si. In it O97 is bonded to H119 and Si73; W112 is bonded to O118, O98, Cl115, Cl113, Cl117 and Cl116; O118 is bonded to H120 and W112; H119 is bonded to O97.", "eV": {"r²SCAN+rVV10": -0.26, "HSE06-D3(BJ)": -0.18, "rev-vdW-DF2": -0.21, "RPBE": -0.19, "r²SCAN+rVV10 on a finer k-mesh": -0.26}, "agreement": "The slab's 3 methods with dispersion agree on the sign, and span 0.08 eV, or 31% of r²SCAN+rVV10's value. RPBE, without dispersion, has the same sign as r²SCAN+rVV10."}, {"quantity": "reaction energy before anything leaves", "definition": "The energy of the path's end less that of the reactants apart.", "eV": {"r²SCAN+rVV10": -0.53, "HSE06-D3(BJ)": -0.43, "rev-vdW-DF2": -0.48, "RPBE": -0.17, "ωB97M-V on a cluster": -0.5, "r²SCAN+rVV10 on a finer k-mesh": -0.53}, "agreement": "The slab's 3 methods with dispersion agree on the sign, and span 0.10 eV, or 19% of r²SCAN+rVV10's value. RPBE, without dispersion, has the same sign as r²SCAN+rVV10.", "zero_point_term_to_add_eV": {"r²SCAN+rVV10": -0.01}}, {"quantity": "desorption energy of what leaves", "definition": "The energy of the products apart less that of the path's end. It includes the surface's relaxation afterwards, and no barrier to it was searched for.", "eV": {"r²SCAN+rVV10": 0.34, "HSE06-D3(BJ)": 0.33, "rev-vdW-DF2": 0.34, "RPBE": 0.07, "ωB97M-V on a cluster": 0.25, "r²SCAN+rVV10 on a finer k-mesh": 0.34}, "agreement": "The slab's 3 methods with dispersion agree on the sign, and span 0.01 eV, or 3% of r²SCAN+rVV10's value. RPBE, without dispersion, has the same sign as r²SCAN+rVV10.", "zero_point_term_to_add_eV": {"r²SCAN+rVV10": -0.05}}], "rate_constants": {"about": "log₁₀ of rates in s⁻¹ over one saddle at one site, by harmonic transition-state theory. Each takes its method's energies, and r²SCAN+rVV10's quantum vibrations of the atoms that the zero-point terms cover, with those under 50 cm⁻¹ raised to that. The spread is that of the methods with dispersion. It isn't the whole error, since tunnelling, other paths, anharmonic motion and the other atoms' entropy are left out. None is given where a barrier is too low for the theory, or from a molecule that the method binds by under 3kT. They haven't been checked against measurements, and aren't rates of growth or etching.", "tables": [{"of": "From the gas over saddle 2. It's for a free site and an ideal gas at 1 Torr, and holds while adsorbed molecules mostly desorb again. None is given where they would mostly fill the site.", "rates": [{"celsius": 100, "log10_per_second": {"r²SCAN+rVV10": -5.1, "HSE06-D3(BJ)": -6.4, "rev-vdW-DF2": -5.8, "RPBE": -12.1, "ωB97M-V on a cluster": -6.1}, "spread_in_decades": 1.3}, {"celsius": 200, "log10_per_second": {"r²SCAN+rVV10": -3.7, "HSE06-D3(BJ)": -4.8, "rev-vdW-DF2": -4.3, "RPBE": -9.3, "ωB97M-V on a cluster": -4.5}, "spread_in_decades": 1.1}, {"celsius": 300, "log10_per_second": {"r²SCAN+rVV10": -2.8, "HSE06-D3(BJ)": -3.7, "rev-vdW-DF2": -3.3, "RPBE": -7.4, "ωB97M-V on a cluster": -3.4}, "spread_in_decades": 0.9}, {"celsius": 400, "log10_per_second": {"r²SCAN+rVV10": -2.1, "HSE06-D3(BJ)": -2.9, "rev-vdW-DF2": -2.5, "RPBE": -6.0, "ωB97M-V on a cluster": -2.7}, "spread_in_decades": 0.8}]}, {"of": "From the adsorbed complex over saddle 2. The molecule can desorb instead, so this doesn't rank gases by how readily they react.", "rates": [{"celsius": 100, "log10_per_second": {"r²SCAN+rVV10": -3.9, "HSE06-D3(BJ)": -5.1, "rev-vdW-DF2": -3.8, "RPBE": -5.6, "ωB97M-V on a cluster": -4.7}, "spread_in_decades": 1.3}, {"celsius": 200, "log10_per_second": {"r²SCAN+rVV10": -0.5, "HSE06-D3(BJ)": -1.4, "rev-vdW-DF2": -0.5, "RPBE": -1.8, "ωB97M-V on a cluster": -1.1}, "spread_in_decades": 0.9}, {"celsius": 300, "log10_per_second": {"r²SCAN+rVV10": 1.7, "HSE06-D3(BJ)": 0.9, "rev-vdW-DF2": 1.7, "RPBE": 0.6, "ωB97M-V on a cluster": 1.2}, "spread_in_decades": 0.8}, {"celsius": 400, "log10_per_second": {"r²SCAN+rVV10": 3.2, "HSE06-D3(BJ)": 2.6, "rev-vdW-DF2": 3.3, "RPBE": 2.3, "ωB97M-V on a cluster": 2.8}, "spread_in_decades": 0.7}]}, {"of": "Backwards from the path's end over saddle 2. The molecule can desorb instead, so this doesn't rank gases by how readily they react.", "rates": [{"celsius": 100, "log10_per_second": {"r²SCAN+rVV10": -2.4, "HSE06-D3(BJ)": -2.4, "rev-vdW-DF2": -2.4, "RPBE": null, "ωB97M-V on a cluster": -2.9}, "spread_in_decades": 0.5}, {"celsius": 200, "log10_per_second": {"r²SCAN+rVV10": 0.6, "HSE06-D3(BJ)": 0.6, "rev-vdW-DF2": 0.6, "RPBE": null, "ωB97M-V on a cluster": 0.3}, "spread_in_decades": 0.3}, {"celsius": 300, "log10_per_second": {"r²SCAN+rVV10": 2.6, "HSE06-D3(BJ)": 2.6, "rev-vdW-DF2": 2.6, "RPBE": null, "ωB97M-V on a cluster": 2.3}, "spread_in_decades": 0.3}, {"celsius": 400, "log10_per_second": {"r²SCAN+rVV10": 4.0, "HSE06-D3(BJ)": 4.0, "rev-vdW-DF2": 4.0, "RPBE": null, "ωB97M-V on a cluster": 3.7}, "spread_in_decades": 0.3}]}]}, "notes": ["HSE06-D3(BJ)'s exact exchange is on VASP's coarser grid (PRECFOCK = Fast). "], "states": {"about": "All of these are r²SCAN+rVV10's, unless a key names another method. An atom's number is its place in the cell, and a bonded neighbour is any atom within about 1.3 times the sum of the covalent radii, which at a saddle can be a mere contact. Energies count from the surface before the step, with any arriving gas far away. An imaginary wavenumber is from DFT's curvature along a direction that the optimiser's model gave, so its size is roughly a lower limit. Stiff vibrations are the harmonic ones above 1300 cm⁻¹, of the atoms around the reacting bonds alone. A slab's gap and edges are those of the whole thin slab at its k-points, surface states and underside included, so they aren't the material's own. Where a molecule has no bound empty level, its LUMO is a state of its box. The dipole is the whole cell's, and is positive where its positive end is on top. Bader's charges are from VASP's smooth valence density, in basins that critic2 found, and in tests lay up to 0.23 e from those of our DFT code (about 6% of Si's, and 10% of H's). ", "in_order": [{"state": "the surface before the step", "is": "a minimum", "lengths_Å": {"W112–Cl116": 2.38}, "bonded_neighbours_Å": {"W112": "O98 1.85, Cl115 2.27, Cl117 2.29, Cl113 2.29, Cl114 2.30, Cl116 2.38", "Cl116": "W112 2.38"}, "bader_charges_e": {"W112": 2.63, "Cl116": -0.53}, "gap_eV": {"r²SCAN+rVV10": 2.19, "HSE06-D3(BJ)": 3.15}, "band_edges_from_the_vacuum_eV": {"r²SCAN+rVV10": {"highest_filled": -8.19, "lowest_empty": -6.0}, "HSE06-D3(BJ)": {"highest_filled": -8.95, "lowest_empty": -5.79}}, "dipole_e_Å": -0.17}, {"state": "the arriving gas", "is": "a molecule of H₂O", "lengths_Å": {"O118–H119": 0.96}, "stiff_vibrations_per_cm": [1629, 3778, 3882], "bonded_neighbours_Å": {"O118": "H119 0.96, H120 0.96", "H119": "O118 0.96"}, "bader_charges_e": {"O118": -1.25, "H119": 0.62}, "homo_lumo_gap_eV": {"r²SCAN+rVV10": 7.19, "HSE06-D3(BJ)": 7.95}}, {"state": "the adsorbed complex", "is": "a minimum off the path, the lowest that was found with the gas whole, which may lie at another site", "energy_eV": -0.78, "lengths_Å": {"O118–H119": 0.96, "H120–O106": 1.74, "O118–H104": 1.76}, "stiff_vibrations_per_cm": [1654, 3387, 3829], "bonded_neighbours_Å": {"H104": "O100 0.98", "O106": "H109 0.97, Si82 1.63", "O118": "H119 0.96, H120 0.98", "H119": "O118 0.96", "H120": "O118 0.98"}, "bader_charges_e": {"H104": 0.7, "O106": -1.45, "O118": -1.33, "H119": 0.67, "H120": 0.69, "sum over the atoms from the gas": 0.03}, "gap_eV": {"r²SCAN+rVV10": 2.07, "HSE06-D3(BJ)": 3.11}, "dipole_e_Å": 0.09}, {"state": "the path's start", "is": "a minimum", "energy_eV": -0.67, "lengths_Å": {"H119–Cl116": 4.24, "W112–O118": 5.49, "O118–H119": 0.98, "W112–Cl116": 2.4}}, {"state": "saddle 1", "is": "a saddle", "energy_eV": 0.36, "lengths_Å": {"H119–Cl116": 3.07, "W112–O118": 3.16, "O118–H119": 0.97, "W112–Cl116": 2.42}, "angles_deg": {"O118–H119–Cl116": 79, "W112–Cl116–H119": 84, "H119–O118–W112": 118, "Cl116–W112–O118": 64}, "stiff_vibrations_per_cm": [1655, 3646, 3780], "bonded_neighbours_Å": {"W112": "O98 1.84, Cl113 2.26, Cl115 2.31, Cl114 2.31, Cl117 2.34, Cl116 2.42", "Cl116": "W112 2.42", "O118": "H120 0.97, H119 0.97", "H119": "O118 0.97"}, "bader_charges_e": {"W112": 2.61, "Cl116": -0.52, "O118": -1.28, "H119": 0.65}, "gap_eV": {"r²SCAN+rVV10": 1.83, "HSE06-D3(BJ)": 2.7}, "dipole_e_Å": -0.37}, {"state": "intermediate 1", "is": "a minimum", "energy_eV": -0.05, "lengths_Å": {"H119–Cl116": 2.49, "W112–O118": 2.21, "O118–H119": 1.0, "W112–Cl116": 2.48}}, {"state": "saddle 2", "is": "a saddle", "energy_eV": 0.43, "lengths_Å": {"H119–Cl116": 1.88, "W112–O118": 2.19, "O118–H119": 1.01, "W112–Cl116": 3.31}, "angles_deg": {"O118–H119–Cl116": 151, "W112–Cl116–H119": 51, "H119–O118–W112": 101, "Cl116–W112–O118": 57}, "stiff_vibrations_per_cm": [1570, 2901, 3616], "bonded_neighbours_Å": {"W112": "O98 1.83, O118 2.19, Cl113 2.26, Cl115 2.28, Cl117 2.30, Cl114 2.32", "Cl116": "none", "O118": "H120 0.98, H119 1.01, W112 2.19", "H119": "O118 1.01"}, "bader_charges_e": {"W112": 2.65, "Cl116": -0.67, "O118": -1.27, "H119": 0.67}, "gap_eV": {"r²SCAN+rVV10": 1.79, "HSE06-D3(BJ)": 2.55}, "dipole_e_Å": -0.28}, {"state": "the path's end", "is": "a minimum", "energy_eV": -0.53, "lengths_Å": {"H119–Cl116": 1.31, "W112–O118": 1.87, "O118–H119": 1.72, "W112–Cl116": 4.47}, "stiff_vibrations_per_cm": [2456, 2925], "bonded_neighbours_Å": {"W112": "O118 1.87, O98 1.88, Cl113 2.29, Cl117 2.30, Cl114 2.32, Cl115 2.32", "Cl116": "H119 1.31", "O118": "H120 1.01, W112 1.87", "H119": "Cl116 1.31"}, "bader_charges_e": {"W112": 2.76, "Cl116": -0.41, "O118": -1.16, "H119": 0.41}, "gap_eV": {"r²SCAN+rVV10": 2.64, "HSE06-D3(BJ)": 3.46}, "dipole_e_Å": -0.43}, {"state": "the surface after the step", "is": "a minimum", "lengths_Å": {"W112–O118": 1.85}, "stiff_vibrations_per_cm": [3008], "bonded_neighbours_Å": {"W112": "O118 1.85, O98 1.88, Cl113 2.29, Cl117 2.31, Cl114 2.33, Cl115 2.33", "O118": "H120 1.00, W112 1.85"}, "bader_charges_e": {"W112": 2.76, "O118": -1.11}, "gap_eV": {"r²SCAN+rVV10": 2.61, "HSE06-D3(BJ)": 3.43}, "band_edges_from_the_vacuum_eV": {"r²SCAN+rVV10": {"highest_filled": -7.92, "lowest_empty": -5.31}, "HSE06-D3(BJ)": {"highest_filled": -8.52, "lowest_empty": -5.09}}, "dipole_e_Å": -0.35}, {"state": "the leaving gas", "is": "a molecule of HCl", "lengths_Å": {"H119–Cl116": 1.28}, "stiff_vibrations_per_cm": [2977], "bonded_neighbours_Å": {"Cl116": "H119 1.28", "H119": "Cl116 1.28"}, "bader_charges_e": {"Cl116": -0.3, "H119": 0.3}, "homo_lumo_gap_eV": {"r²SCAN+rVV10": 7.79, "HSE06-D3(BJ)": 8.31}}]}, "structures": {"about": "Positions in Å of the reacting groups and the atoms that hold them, with the vacuum along +z. The slab is periodic in its plane, so two bonded atoms may be printed a cell apart. The minima and saddles are r²SCAN+rVV10's.", "the path's start": "O98 1.25 10.99 13.87; W112 1.01 10.73 15.68; Cl113 0.81 10.45 17.95; Cl114 2.85 9.38 15.73; Cl115 -0.40 9.00 15.27; Cl116 2.49 12.58 16.07; Cl117 -0.71 12.24 15.75; O118 6.36 9.54 15.39; H119 5.95 10.37 15.05; H120 6.04 9.45 16.30", "saddle 1": "O98 1.12 11.00 13.99; W112 0.80 10.79 15.79; Cl113 1.23 10.44 17.98; Cl114 1.18 8.53 15.50; Cl115 -1.37 10.02 15.61; Cl116 2.50 12.51 15.98; Cl117 -0.48 12.71 16.20; O118 3.79 9.77 15.89; H119 4.44 10.23 15.34; H120 3.78 8.88 15.51", "saddle 2": "O98 1.25 10.85 14.02; W112 0.85 10.43 15.76; Cl113 1.14 10.51 18.00; Cl114 1.41 8.19 15.56; Cl115 -1.21 9.48 15.57; Cl116 2.79 13.10 16.02; Cl117 -0.44 12.32 15.91; O118 3.03 10.30 15.94; H119 3.26 11.28 16.08; H120 3.49 10.03 15.13", "the path's end": "O98 1.27 11.09 13.88; W112 1.28 10.77 15.73; Cl113 1.26 10.34 17.98; Cl114 2.65 8.93 15.42; Cl115 -0.54 9.37 15.40; Cl116 3.22 14.73 16.53; Cl117 -0.08 12.58 16.12; O118 2.83 11.81 15.85; H119 3.03 13.43 16.39; H120 3.61 11.72 15.22"}, "run_times": ["search for the lowest product with the learned potential PET-MAD and D3(BJ), 2 runs (119 to 120 atoms): 400 to 441 s each on 16 vCPUs (Intel Xeon).", "first guesses at the step's saddles with the learned potential PET-MAD and D3(BJ), 2 runs (119 to 120 atoms): 504 to 581 s each on 16 vCPUs (AMD EPYC).", "relaxations with a learned potential, and not DFT, 3 runs (117 to 120 atoms): 32 to 55 s each on one shared H100.", "checks of the proposed structures with the learned potential PET-MAD and D3(BJ), 3 runs (119 to 120 atoms): 55 to 520 s each on 8 vCPUs (AMD EPYC, Intel Xeon).", "search for the step's paths with the learned potential PET-MAD and D3(BJ) (120 atoms): 11,593 s on 16 vCPUs (AMD EPYC).", "searches for saddles and their ends with a learned potential, and not DFT, 3 runs (120 atoms): 40 to 267 s each on one shared H100.", "single points of a molecule or a capped cluster in HSE06-D3(BJ), ωB97M-V, r²SCAN+rVV10, in a triple-zeta basis, in PySCF, 8 runs (2 to 11 atoms): 7 to 201 s each on 8 vCPUs (AMD EPYC, Intel Xeon)."]}